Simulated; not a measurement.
{"material": "amorphous SiO₂/largely crystalline HfO₂ with an oxide layer of 50% Gd and 50% Tm", "family": "dipole layers between amorphous silica and largely crystalline hafnia", "design": {"dopant": "Tm", "codopant": "Gd", "share": 50}, "added_cations_1e14_per_cm2": {"Gd": 3.63, "Tm": 3.63}, "method": "Learned potentials made this structure. NEP89 quenched the two films, and PET-MAD relaxed them, and then, with every mass set to 25 u, melted the middle of the stack at 5000 K, held it at 3200 K for 4.5 ps, cooled it to 1400 K in 9 ps and then to 100 K, and relaxed it. r²SCAN in VASP at 420 eV (PAW, Γ point, dipole correction) then relaxed it for up to 12 steps, towards 0.12 eV/Å. Atoms tagged 0 stayed where the potentials put them, and those tagged 2 moved as one body. A threshold shift is the vacuum step of a blank, which is the same stack with a layer of HfO₂, less this stack's. The learned potential is poor for open 4f shells, so it melted Y in place of Gd, and only the DFT relaxation tells the two apart. There Gd is trivalent, with its 4f electrons held in the core, so their levels are left out of the gap. The learned potential is poor for open 4f shells, so it melted Lu in place of Tm, and only the DFT relaxation tells the two apart. There Tm is trivalent, with its 4f electrons held in the core, so their levels are left out of the gap. Our DFT code has no PAW file of Eu, Gd or Yb with 4f in the core, so VASP calculated these cells. The undoped ones are our DFT code's.", "check_against_measurements": "This method missed its check: for six elements, differences between mean shifts were 0.32 V off, where 0.25 was allowed and predicting no change gives 0.44. That supports a large change's direction, and not its size. The other quantities are unchecked. Measured with Gd alone, in other stacks: about −0.35 V from a cap of unknown dose, though +0.11 V without the gate's silicon overlayer (Caraveo-Frescas et al., Applied Physics Letters, 2012). No measured shift was compared for Tm.", "limits": "There is no silicon channel, gate metal or fixed charge, and the layer was put at the interface by hand. The potentials have no explicit long-range electrostatics. PET-MAD's energies favour large dipoles more than r²SCAN's do, so it probably exaggerates differences between layers. The slab's free faces can set its gap. The melt's height is fixed by an assumed volume for each oxide, which the added thickness mostly repeats.", "note": "This is one small glass. Its step scatters from glass to glass by 0.6 to 1.2 V, depending on the layer, so only the mean of many is a prediction. A state's shares are of its weight inside VASP's PAW spheres, and another division would give other shares.", "caution": "Some of these results are doubtful; see the notes after them.", "zero_of_the_shifts": "The blank only adds HfO₂ to HfO₂, which should shift nothing, yet its vacuum step lies 0.26 ± 0.05 V from that of the stack with no layer, for an unknown cause. So the zero of these shifts is unsure by about that much, and those from the blank were mostly more negative than the measured ones.", "threshold_shift_of_all_cells_V": {"mean": -0.281, "standard_error": 0.082, "cells": 128, "mean_from_the_stack_with_no_layer": -0.016}, "r2SCAN": {"vacuum_step_hafnia_less_silica_eV": -2.078, "slab_gap_eV": 3.508, "highest_filled_state_shares": {"O": 0.97, "Si": 0.01, "Hf": 0.0, "Tm": 0.02, "Gd": 0.0}, "lowest_empty_state_shares": {"O": 0.14, "Si": 0.0, "Hf": 0.86, "Tm": 0.0, "Gd": 0.0}, "threshold_shift_V": 0.388, "largest_force_left_eV_per_angstrom": 0.138, "dopants": {"Gd": {"effective_coordination_number": 5.07, "oxygen_bond_angstrom": 2.281, "share_of_its_oxygens_on_Si": 0.74, "share_of_its_oxygens_on_Hf": 0.42}, "Tm": {"effective_coordination_number": 5.16, "oxygen_bond_angstrom": 2.2, "share_of_its_oxygens_on_Si": 0.6, "share_of_its_oxygens_on_Hf": 0.45}}, "Si_O_Si_bridges": 38, "oxygens_on_one_Si": 20, "O_O_bonds": 0}, "structure_from_the_learned_potentials": {"cell_angstrom": [10.5, 10.5, 29.0], "elements": "O O O O O O O O O Si O O Si Si O Si Si Si O O O O O O O Si O O O O O Si O O O O O O O O O O Si Si Si O Si O O O Si O O O Si Si O O Si Si Si O Si O Si Si O O Si O Si Si O Hf O O O O O O O Hf Hf O O O Hf Hf O Hf O O O Hf Hf O Hf O O O Hf O O O O O O Hf O O O O Hf O O Hf O Hf Hf O O O O Hf O Hf O O O O O Hf O Hf Hf O Hf Hf O Hf O Hf O O Tm Gd O Gd Gd O O O O O O Gd O O Tm O O Tm O Tm", "tags": "10010001001010111010110111011000110111100011001000000010111011111011000022212112122111212112221111111212121121222111112212211211122222122122212211111111111111111111", "positions_angstrom": [[2.276, 2.804, 10.118], [7.977, 2.748, 6.821], [0.426, 9.484, 7.404], [1.948, 4.354, 17.85], [2.584, 2.646, 5.694], [4.185, 0.449, 6.155], [9.515, 9.741, 5.217], [1.752, 5.43, 9.945], [2.039, 4.202, 7.72], [7.746, 1.691, 8.017], [0.635, 7.864, 14.304], [6.371, 1.012, 7.56], [2.411, 1.282, 9.467], [0.568, 9.525, 5.777], [4.364, 8.578, 10.578], [5.314, 5.027, 9.675], [0.163, 10.005, 10.907], [9.56, 9.828, 8.191], [6.592, 1.674, 11.981], [1.297, 8.131, 5.28], [8.686, 5.906, 10.146], [3.813, 0.502, 9.762], [8.597, 4.931, 5.58], [1.118, 0.612, 10.182], [7.505, 2.257, 9.517], [1.522, 4.074, 10.834], [0.085, 3.268, 6.192], [6.457, 8.267, 12.299], [5.601, 6.232, 10.726], [8.351, 9.051, 7.436], [9.152, 0.88, 8.021], [5.559, 10.349, 6.813], [1.129, 8.939, 11.577], [9.632, 0.282, 11.962], [2.138, 6.81, 7.456], [2.245, 4.43, 15.12], [9.675, 9.399, 9.745], [7.804, 3.892, 11.535], [0.983, 10.464, 14.141], [9.245, 4.48, 8.164], [2.243, 1.184, 7.846], [7.773, 6.522, 7.531], [9.07, 4.877, 11.372], [5.186, 7.56, 11.599], [9.147, 3.828, 6.655], [1.614, 5.299, 5.397], [2.879, 3.728, 13.707], [8.038, 7.598, 5.194], [1.598, 0.23, 5.444], [6.657, 4.666, 8.791], [1.607, 3.85, 6.202], [4.051, 5.562, 8.714], [10.165, 6.702, 6.56], [6.602, 9.758, 5.673], [6.74, 2.811, 10.876], [1.216, 6.734, 6.12], [9.393, 5.677, 12.72], [4.096, 7.121, 12.76], [4.955, 9.79, 9.619], [2.69, 1.112, 6.277], [5.19, 9.523, 14.997], [2.044, 4.243, 12.372], [0.246, 9.285, 14.998], [6.404, 10.15, 10.155], [2.346, 3.516, 16.458], [8.066, 5.465, 8.711], [5.305, 3.603, 10.506], [4.736, 10.302, 16.407], [8.619, 6.443, 6.158], [5.19, 9.317, 8.045], [2.451, 5.576, 8.468], [8.099, 9.102, 5.824], [5.542, 3.969, 21.988], [4.072, 7.47, 23.376], [2.776, 2.223, 23.751], [4.395, 4.152, 13.697], [5.218, 9.219, 23.801], [6.96, 5.62, 20.177], [9.583, 2.148, 19.964], [8.071, 3.971, 21.798], [7.246, 0.301, 17.716], [6.658, 5.719, 22.279], [1.408, 2.222, 22.276], [4.086, 6.024, 19.554], [6.672, 7.388, 18.253], [10.396, 3.87, 11.063], [1.409, 9.221, 22.274], [0.457, 2.056, 18.415], [10.47, 2.219, 23.802], [3.082, 0.266, 19.716], [5.597, 8.014, 15.315], [2.777, 9.224, 23.748], [2.775, 5.725, 23.75], [4.072, 0.469, 23.378], [8.332, 3.869, 19.677], [3.779, 9.73, 14.16], [2.981, 4.175, 19.705], [9.709, 3.683, 17.951], [1.951, 2.314, 19.96], [9.885, 5.455, 16.127], [0.112, 5.831, 17.975], [2.822, 7.471, 21.791], [1.545, 9.2, 20.137], [5.217, 5.719, 23.801], [1.852, 0.416, 18.189], [8.026, 5.722, 23.755], [7.036, 2.217, 19.999], [8.375, 3.863, 16.148], [0.292, 3.972, 21.989], [4.735, 3.717, 18.999], [0.293, 7.472, 21.988], [10.47, 9.221, 23.801], [9.323, 7.471, 23.381], [9.518, 7.615, 17.905], [4.764, 0.807, 18.992], [5.693, 5.564, 18.376], [9.212, 2.099, 15.01], [0.344, 9.189, 18.349], [4.071, 3.968, 23.379], [8.072, 0.471, 21.797], [6.896, 9.321, 20.096], [8.028, 2.223, 23.756], [8.073, 7.47, 21.797], [7.927, 0.618, 15.774], [3.941, 8.921, 19.316], [6.659, 2.221, 22.281], [1.508, 7.372, 18.125], [6.556, 10.379, 14.498], [6.97, 2.367, 16.076], [2.822, 0.471, 21.792], [5.544, 0.471, 21.989], [9.324, 0.47, 23.38], [0.293, 0.471, 21.985], [1.407, 5.722, 22.275], [2.703, 7.418, 19.72], [5.218, 2.22, 23.806], [6.66, 9.22, 22.278], [8.266, 0.484, 19.622], [5.546, 7.47, 21.988], [9.322, 3.97, 23.383], [8.027, 9.223, 23.754], [8.183, 7.487, 19.602], [2.819, 3.971, 21.795], [10.469, 5.721, 23.804], [5.573, 2.26, 17.723], [9.134, 6.709, 14.496], [2.338, 2.179, 13.875], [5.332, 5.879, 14.626], [2.657, 0.63, 15.726], [1.582, 5.652, 20.161], [3.672, 2.577, 16.596], [7.492, 5.23, 15.022], [9.75, 0.508, 17.97], [4.882, 5.471, 16.647], [9.394, 5.713, 19.571], [0.154, 1.795, 13.346], [1.169, 2.357, 16.46], [7.222, 4.176, 17.91], [5.676, 9.342, 18.201], [1.02, 9.443, 16.396], [9.385, 9.235, 19.818], [2.424, 8.428, 13.051], [9.132, 9.431, 15.133], [7.316, 10.246, 11.958]]}, "structure_after_r2SCAN": {"cell_angstrom": [10.5, 10.5, 29.0], "elements": "O O O O O O O O O Si O O Si Si O Si Si Si O O O O O O O Si O O O O O Si O O O O O O O O O O Si Si Si O Si O O O Si O O O Si Si O O Si Si Si O Si O Si Si O O Si O Si Si O Hf O O O O O O O Hf Hf O O O Hf Hf O Hf O O O Hf Hf O Hf O O O Hf O O O O O O Hf O O O O Hf O O Hf O Hf Hf O O O O Hf O Hf O O O O O Hf O Hf Hf O Hf Hf O Hf O Hf O O Tm Gd O Gd Gd O O O O O O Gd O O Tm O O Tm O Tm", "tags": "10010001001010111010110111011000110111100011001000000010111011111011000022212112122111212112221111111212121121222111112212211211122222122122212211111111111111111111", "positions_angstrom": [[2.298, 2.804, 10.051], [7.977, 2.748, 6.821], [0.426, 9.484, 7.404], [1.936, 4.291, 17.482], [2.584, 2.646, 5.694], [4.185, 0.449, 6.155], [9.515, 9.741, 5.217], [1.677, 5.456, 9.89], [2.039, 4.202, 7.72], [7.746, 1.691, 8.017], [0.765, 7.809, 13.899], [6.371, 1.012, 7.56], [2.403, 1.27, 9.454], [0.568, 9.525, 5.777], [4.364, 8.565, 10.624], [5.317, 5.009, 9.648], [0.168, 9.948, 10.819], [9.56, 9.828, 8.191], [6.611, 1.662, 11.967], [1.297, 8.131, 5.28], [8.715, 5.895, 10.133], [3.777, 0.458, 9.784], [8.597, 4.931, 5.58], [1.085, 0.664, 10.207], [7.506, 2.254, 9.513], [1.519, 4.069, 10.726], [0.085, 3.268, 6.192], [6.55, 8.176, 12.294], [5.685, 6.239, 10.638], [8.351, 9.051, 7.436], [9.152, 0.88, 8.021], [5.559, 10.349, 6.813], [1.164, 8.82, 11.281], [9.654, 0.201, 11.892], [2.138, 6.81, 7.456], [2.289, 4.429, 14.804], [9.628, 9.363, 9.717], [7.818, 3.88, 11.514], [1.142, 10.427, 13.707], [9.245, 4.48, 8.164], [2.243, 1.184, 7.846], [7.773, 6.522, 7.531], [9.102, 4.829, 11.316], [5.285, 7.52, 11.544], [9.147, 3.828, 6.655], [1.614, 5.299, 5.397], [3.003, 3.728, 13.451], [8.038, 7.598, 5.194], [1.598, 0.23, 5.444], [6.657, 4.666, 8.791], [1.607, 3.85, 6.202], [4.051, 5.562, 8.714], [10.165, 6.702, 6.56], [6.602, 9.758, 5.673], [6.741, 2.801, 10.87], [1.216, 6.734, 6.12], [9.519, 5.617, 12.629], [4.197, 7.028, 12.678], [4.943, 9.781, 9.62], [2.69, 1.112, 6.277], [5.326, 9.634, 14.74], [2.126, 4.316, 12.198], [0.373, 9.245, 14.531], [6.382, 10.124, 10.176], [2.34, 3.478, 16.099], [8.066, 5.465, 8.711], [5.306, 3.595, 10.494], [4.821, 10.56, 16.038], [8.619, 6.443, 6.158], [5.19, 9.317, 8.045], [2.451, 5.576, 8.468], [8.099, 9.102, 5.824], [5.537, 3.814, 21.51], [4.067, 7.314, 22.898], [2.772, 2.067, 23.272], [4.524, 4.133, 13.483], [5.214, 9.064, 23.323], [6.95, 5.458, 19.751], [9.548, 1.934, 19.473], [8.067, 3.815, 21.32], [7.218, 0.117, 17.345], [6.654, 5.564, 21.801], [1.403, 2.067, 21.798], [4.083, 5.85, 19.213], [6.702, 7.19, 17.842], [10.41, 3.767, 11.011], [1.404, 9.066, 21.795], [0.419, 1.898, 17.964], [10.465, 2.064, 23.324], [3.054, 0.099, 19.251], [5.623, 8.194, 15.408], [2.773, 9.069, 23.27], [2.771, 5.57, 23.271], [4.067, 0.314, 22.9], [8.312, 3.726, 19.227], [3.981, 9.722, 13.808], [2.991, 4.024, 19.264], [9.712, 3.57, 17.584], [1.913, 2.179, 19.513], [9.983, 5.297, 15.787], [0.15, 5.682, 17.638], [2.817, 7.316, 21.313], [1.542, 9.022, 19.679], [5.212, 5.563, 23.323], [1.773, 0.293, 17.778], [8.022, 5.567, 23.277], [7.018, 2.081, 19.552], [8.436, 3.791, 15.78], [0.287, 3.816, 21.511], [4.726, 3.557, 18.554], [0.288, 7.316, 21.51], [10.466, 9.066, 23.323], [9.318, 7.315, 22.903], [9.526, 7.466, 17.438], [4.75, 0.638, 18.644], [5.678, 5.395, 18.012], [9.326, 2.077, 14.659], [0.367, 9.028, 17.854], [4.066, 3.813, 22.901], [8.067, 0.316, 21.318], [6.894, 9.132, 19.645], [8.024, 2.067, 23.278], [8.069, 7.314, 21.319], [8.192, 0.551, 15.553], [3.869, 8.761, 18.696], [6.655, 2.066, 21.803], [1.502, 7.251, 17.676], [6.753, 10.324, 14.244], [7.143, 2.215, 15.802], [2.817, 0.316, 21.314], [5.539, 0.316, 21.511], [9.32, 0.314, 22.902], [0.288, 0.316, 21.507], [1.402, 5.567, 21.797], [2.716, 7.264, 19.252], [5.214, 2.064, 23.328], [6.655, 9.065, 21.8], [8.207, 0.322, 19.166], [5.541, 7.314, 21.51], [9.317, 3.815, 22.904], [8.023, 9.068, 23.276], [8.194, 7.36, 19.145], [2.815, 3.816, 21.316], [10.464, 5.566, 23.325], [5.553, 2.028, 17.282], [9.193, 6.745, 14.345], [2.472, 2.171, 13.556], [5.401, 5.92, 14.395], [2.712, 0.62, 15.323], [1.554, 5.52, 19.691], [3.664, 2.556, 16.242], [7.528, 5.226, 14.791], [9.683, 0.405, 17.314], [4.739, 5.516, 16.359], [9.366, 5.59, 19.167], [0.252, 1.876, 12.979], [1.172, 2.313, 16.071], [7.225, 4.087, 17.497], [5.664, 9.109, 17.634], [1.1, 9.36, 15.961], [9.396, 9.147, 19.282], [2.576, 8.432, 12.696], [9.258, 9.368, 14.689], [7.382, 10.234, 11.96]]}, "notes_on_the_results": {"known_limit": "Where our DFT code holds a lanthanide's 4f shell in the core, it uses pslibrary's PAW files with an added f projector. That projector was set by agreement with VASP, so a repeat in VASP isn't wholly independent. "}, "run_times": ["melt and quench of 2 cells with the learned potential PET-MAD, 64 runs (164 atoms): 3,252 to 5,712 s each on 4 vCPUs (AMD EPYC, Intel Xeon).", "r²SCAN relaxation in VASP, 128 runs (164 atoms): 1,380 to 11,804 s each on 16 vCPUs (AMD EPYC, Intel Xeon).", "HSE06 single point in VASP, 4 runs (164 atoms): 1,364 to 2,276 s each on 16 vCPUs (AMD EPYC)."]}